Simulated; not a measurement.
{"formula": "YAs3O9", "space_group": "Cc", "property": "Seebeck coefficient against doping and temperature", "of": {"carriers": "holes"}, "method": {"name": "Boltzmann equation at a constant relaxation time, on HSE06's bands with spin–orbit coupling, as our own script fitted them to its levels and r²SCAN's", "program": "The DFT code and BoltzTraP2 26.3.1", "known_error": "In our only tests with gaps over 1 eV in r²SCAN, on three oxides and TiCoSb, whose gaps reach 2.2 eV, it fell short of all 14 measured coefficients, typically by a third. Our checks add no k-points between the lines that a note describes, so a value can occasionally be off by several times what they show, above all where many bands cross near an edge, as in a supercell."}, "notes": ["Each mass is that of one parabolic band with as many holes and the same conductivity or Seebeck coefficient.", "The values without an axis are for grains of all orientations side by side. In so low a symmetry the axes are the conductivity's principal ones, which are found anew at each doping and temperature.", "While one sign of carrier conducts, the coefficient depends on how the relaxation time changes with energy, and not on its length. The second set of values has scattering in proportion to the density of states, which in doped crystals missed measurements by more, nearly always falling short, and sometimes had the wrong sign.", "Doping only moves the Fermi level in the static crystal's bands, which is crude at 10²¹ per cm³. Phonon drag and polarons are left out, and whether the crystal can be so doped or so heated isn't calculated.", "The remaining notes are on the crystal's structure and ground state.", "The gap in r²SCAN is typically 20 to 30% too narrow, by our tests."], "caution": "Some of these results are doubtful; see the notes after them.", "structure": {"cell": {"a": 14.724, "b": 6.96, "c": 10.48, "beta": 128.08}, "sites": [["Y", "4a", 0, 0.2298, 0], ["As", "4a", 0.1464, 0.4187, 0.8317], ["As", "4a", 0.2606, 0.0714, 0.7826], ["As", "4a", 0.3542, 0.3905, 0.6691], ["O", "4a", 0.0558, 0.3177, 0.8525], ["O", "4a", 0.0982, 0.4853, 0.1577], ["O", "4a", 0.1304, 0.0138, 0.6216], ["O", "4a", 0.2212, 0.4001, 0.4761], ["O", "4a", 0.2581, 0.2569, 0.8939], ["O", "4a", 0.3413, 0.1626, 0.7252], ["O", "4a", 0.3435, 0.0946, 0.4151], ["O", "4a", 0.3607, 0.4456, 0.287], ["O", "4a", 0.463, 0.3802, 0.6642]], "relaxed_in": "r²SCAN", "starting_structure": "a guess, made by putting other elements into another crystal's structure, and relaxing or resizing it with learned potentials"}, "values": {"net_doping_per_cm3": [1e+18, 1e+19, 1e+20, 1e+21], "seebeck_coefficient_microvolt_per_K": {"300 K": [716, 517, 319, 124], "600 K": [768, 570, 371, 172], "900 K": [802, 604, 406, 206]}, "seebeck_coefficient_with_scattering_by_density_of_states_microvolt_per_K": {"300 K": [669, 471, 274, 93], "600 K": [744, 545, 347, 150], "900 K": [783, 584, 386, 188]}, "seebeck_coefficient_by_axis_microvolt_per_K": {"best conducting": {"300 K": [719, 521, 323, 125], "600 K": [768, 570, 371, 171], "900 K": [801, 603, 404, 205]}, "second": {"300 K": [709, 510, 313, 121], "600 K": [765, 567, 368, 168], "900 K": [800, 602, 404, 205]}, "third": {"300 K": [719, 521, 323, 128], "600 K": [774, 576, 377, 178], "900 K": [809, 610, 412, 213]}}, "conductivity_over_relaxation_time_1e18_per_ohm_m_s": {"300 K": [0.0044, 0.043, 0.43, 3.4], "600 K": [0.0024, 0.024, 0.23, 2.0], "900 K": [0.0015, 0.015, 0.15, 1.3]}, "conductivity_over_relaxation_time_by_axis_1e18_per_ohm_m_s": {"best conducting": {"300 K": [0.0064, 0.064, 0.63, 5.2], "600 K": [0.0035, 0.035, 0.35, 3.0], "900 K": [0.0022, 0.022, 0.22, 2.0]}, "second": {"300 K": [0.0044, 0.044, 0.43, 3.3], "600 K": [0.0023, 0.023, 0.23, 1.9], "900 K": [0.0015, 0.015, 0.14, 1.3]}, "third": {"300 K": [0.0022, 0.022, 0.22, 1.8], "600 K": [0.0013, 0.013, 0.12, 1.1], "900 K": [0.00082, 0.0082, 0.082, 0.74]}}, "fermi_level_below_the_valence_band_top_eV": {"300 K": [-0.16, -0.1, -0.04, 0.03], "600 K": [-0.38, -0.26, -0.14, -0.02], "900 K": [-0.62, -0.44, -0.26, -0.08]}, "conductivity_mass_in_electron_masses": {"300 K": [6.5, 6.5, 6.6, 8.2], "600 K": [12, 12, 12, 14], "900 K": [19, 19, 19, 21]}, "seebeck_mass_in_electron_masses": {"300 K": [5.6, 5.6, 5.5, 4.7], "600 K": [4.2, 4.2, 4.2, 3.7], "900 K": [3.6, 3.6, 3.6, 3.4]}, "highest_power_factor_over_relaxation_time_1e10_W_per_m_K2_s": {"300 K": 6.5, "600 K": 6.1, "900 K": 5.7}, "doping_at_that_power_factor_per_cm3": {"300 K": 4e+20, "600 K": 7e+20, "900 K": 1e+21}, "seebeck_coefficient_at_that_power_factor_microvolt_per_K": {"300 K": 192, "600 K": 198, "900 K": 206}, "gap_of_these_bands_eV": 5.46}, "ground_state": {"method": "r²SCAN", "program": "dft", "energy_above_hull_meV_per_atom": 46, "magnetic_order": "none"}, "notes_on_the_results": {"notes": ["The holes are so heavy that they may hop rather than move in bands, which the calculation assumes.", "The bands are r²SCAN's, corrected by a fit to HSE06's own levels at 36 k-points. Near the edges the fit misses a point that is left out of it by about 2 meV, on average.", "The bands have a gap of 5.46 eV, against a gap of 4.23 eV in r²SCAN with spin–orbit coupling.", "Within 0.3 eV of their top, the valence bands have maxima at a point near k = (0.5, 0, −0.6) (2 valleys), at the zone-boundary point k = (0, 0, 0.5) (one valley, in one spin–orbit branch, 0.08 eV lower), at the zone-boundary point k = (1, 0, −0.5) (one valley, in one spin–orbit branch, 0.12 eV lower), at a point near k = (0, 0.2, 0) (2 valleys, 0.19 eV lower) and further off at other points. Here k is in the reciprocal axes of the conventional cell. Valleys with a barrier of under 15 meV between them count as one. Where the coupling parts the spins, a valley that is named for a point may lie beside it. Where two bands cross, the interpolation can make the crossing look like a valley.", "The sums count the calculated bands' states within 1.2 eV of the band edges, with BoltzTraP2's limit on the Fermi function's argument (fd._FD_XMAX) set to 60. For the second set, our script finds the mean squared velocity at each energy in bins of 0.005 meV, on up to eight randomly shifted k-meshes.", "BoltzTraP2 interpolated the bands from 285 k-points that symmetry leaves distinct, and misses further points near the edges by about 1 meV. The crystal's lattice planes lie up to 8.2 Å apart, so each k-point near a band edge was put on a line of 16 across the zone, at right angles to those planes. As a check, the sums were repeated with lines of half as many, and with a Fourier series that is smoother from one line to the next, each time with other random shifts. That changes the given tables of Seebeck coefficients and conductivities by 3% or less, with a coefficient's size taken as at least 86 μV/K and at most 500.", "The highest power factor is sought among the dopings of 10¹⁷ to 10²¹ per cm³ that give the coefficient the carriers' own sign, and leave the Fermi level within 0.5 eV of the gap. At 900 K it is still rising at one of those limits."]}, "run_times": {"this_property": ["r²SCAN+SOC single point with band energies, 6 runs (26 atoms, 24 k-points): from 33 s (bands at 6 k-points) to 89 s (bands at 32 k-points) on 16 vCPUs (Intel Xeon), summing to 6.0 min.", "Gaussian-process model of a hybrid's correction to the bands, 3 runs: 1 s each on 4 vCPUs (AMD EPYC), summing to 3 s.", "HSE06+SOC single point with band energies, 5 runs (26 atoms, 12 k-points, bands at 6 k-points, light settings): 94 s to 6.4 min each on 32 vCPUs, summing to 20 min.", "r²SCAN+SOC single point with band energies, 3 runs (26 atoms, 24 k-points): from 2.0 min to 4.7 min (both of those: bands at 66 k-points) on 16 vCPUs (Intel Xeon), summing to 11 min.", "BoltzTraP2, band interpolation and Boltzmann transport, 3 runs (26 atoms, 42 bands): from 40 s (165 irreducible k-points) to 47 s (285 irreducible k-points) on 4 vCPUs (Intel Xeon), summing to 2.2 min.", "BoltzTraP2, band interpolation and search for valleys (26 atoms, 42 bands, 92 irreducible k-points): 3 s on 4 vCPUs (Intel Xeon).", "Together these used 15 vCPU-hours."]}}